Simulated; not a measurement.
{"formula": "Hf3Co6P5", "space_group": "Pmmn", "property": "orbital make-up of the electronic states", "method": {"name": "r²SCAN, with Löwdin's projections of the states", "program": "our DFT code", "known_error": "In our tests on 61 crystals, our DFT code and VASP agreed within 0.05 eV on a centre and 1 point on a share nine times in ten, but another choice of orbitals often changes a share by 10 to 60% of itself, and typically moves a centre by 0.1 eV, or by 0.3 for an early metal's d and 0.7 for a metal's p."}, "notes": ["Our DFT code projects the states on free atoms' orbitals, made orthogonal by Löwdin's method, and our own script averages over energy, so counts and shares are approximate.", "A shell's centre is the mean energy of the middle 80% of its filled states, over all its element's atoms, and its marks are the means around their 10% and 90% points. Its count includes its share of the bonds, so a formally empty shell has one too.", "Energies are from the Fermi level, and states are counted down to −12 eV, or −17 for Hf 5d and P 3p. A shell may have gaps between its marks, so its centre is a mean and needn't be a level. Weight in a distant band can pull a mark far out, and the centre too.", "Densities of states are of both spins, and are converged to about 5%, except beside narrow peaks and in dips. Those at the Fermi level are averaged over about 0.1 eV, so beside a steep edge they take in its tail.", "The rest of the states lies in shells that aren't named, such as most elements' outer s, or in no orbital, as between the atoms. Most metals' empty p shells aren't projected on, so their neighbours' counts and shares take in part of that weight.", "These states are calculated without spin–orbit coupling, which would split Hf 5d.", "The remaining notes are on the crystal's structure and ground state.", "r²SCAN puts the magnetic metals Cr, Fe and Co too low in energy beside many of their compounds, so one that has been made can seem unstable, most of all where that element is among its competing phases.", "r²SCAN can give a metal moments that are too large, or that the real one lacks, and can choose the wrong order."], "caution": "The crystal's structure or ground state is in some doubt; see the notes after the results.", "structure": {"origin_choice": 2, "cell": {"a": 3.583, "b": 11.179, "c": 8.841}, "sites": [["Hf", "2a", 0.25, 0.25, 0.24], ["Hf", "4e", 0.25, 0.5948, 0.2578], ["Co", "2b", 0.25, 0.75, 0.0184], ["Co", "2b", 0.25, 0.75, 0.5221], ["Co", "4e", 0.25, 0.0815, 0.4901], ["Co", "4e", 0.25, 0.5551, 0.9036], ["P", "2a", 0.25, 0.25, 0.6264], ["P", "4e", 0.25, 0.1317, 0.9703], ["P", "4e", 0.25, 0.5772, 0.6549]], "relaxed_in": "r²SCAN", "starting_structure": "a calculated one from the Alexandria database"}, "values": {"filled_shells": {"Hf 5d": {"electrons_per_atom": 3.2, "centre_eV": -3.5, "lower_mark_eV": null, "upper_mark_eV": -0.7}, "Co 3d": {"electrons_per_atom": 7.9, "centre_eV": -2.38, "lower_mark_eV": -5.0, "upper_mark_eV": -0.8}, "P 3p": {"electrons_per_atom": 3.7, "centre_eV": -5.45, "lower_mark_eV": -7.5, "upper_mark_eV": -2.3}}, "states_at_the_fermi_level_per_eV_per_atom": 0.46, "mean_states_per_eV_per_atom_in_ranges_from_the_fermi_level": {"−1.5 to 0 eV": 0.79, "−0.3 to 0 eV": 0.41, "0 to 0.3 eV": 0.48, "0 to 1.5 eV": 0.48}, "shares_at_the_fermi_level_percent": {"Co 3d": 60, "Hf 5d": 21, "P 3p": 12, "the rest": 7}, "states_at_the_fermi_level_per_eV_per_atom_of_its_element": {"Hf 5d": 0.44, "Co 3d": 0.65, "P 3p": 0.16}}, "ground_state": {"method": "r²SCAN", "program": "our DFT code", "energy_above_hull_meV_per_atom": 36, "magnetic_order": "ferrimagnetic", "kind_of_order_is_decided_in_this_method": false}, "notes_on_the_results": {"notes": ["Part of Hf 5d lies far down, among the s bands, which pull its lower mark down to −9.4 eV, so that isn't given as a value.", "Within 1.5 eV of the Fermi level the density of states, per eV and atom and averaged over about 0.1 eV, is highest (1.31) at the lower end of that range. Within 1.5 eV of the Fermi level it is lowest (0.35) at the upper end of that range.", "The remaining notes are on the crystal's structure and ground state.", "The magnetic order is undecided, since the lowest states are too close to rank with confidence."]}, "run_times": {"this_property": ["Our DFT code, r²SCAN single point with density of states (28 atoms, 160 k-points, 864-point k-mesh for the density of states, spin-polarised): 14 min on 16 vCPUs (Intel Xeon)."]}}